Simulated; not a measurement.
{"series": "Core levels of the products of the adsorption of the compounds MCl4 on hydroxylated monoclinic HfO₂(-111), with 2.3 terminal OH and 2.3 bridging OH per nm²", "what_changes": "the central atom M", "about": "These values are gathered from the members' own records, and the series may have further members that aren't given here. A pair of members is compared in the methods that have both. The methods disagree on it if two put it in opposite orders, each by more than any stated margin, and it's otherwise too close to tell if one is within that margin. Signs are counted likewise. A percentage is null where the mean size is within the margin. Agreement between methods doesn't show that they're right.", "quantities": [{"quantity": "shift of the named atom's line from the free molecule's, in eV", "methods_and_checks": ["Plane-wave PAW DFT in VASP 6.6.1, as the difference of total energies with and without a core hole, corrected on a surface for the hole's periodic images. Each functional takes the same structure, which r²SCAN+rVV10 in our DFT code relaxed, mostly from a learned potential's proposal. Each element's binding energies are tied to one measured line, so the functionals' agreement on their size shows little, and it's their changes between members that test them. The runs have a frozen core, and on our test molecules r²SCAN's 2p shifts of Al, Si, P and S were on average 6 to 7% larger than all-electron PySCF's, by up to 0.6 eV, and some metals' were off by as large a share or more. A small shift whose initial- and final-state parts nearly cancel can be off by a larger one. A member with unlike atoms of an element gives the sort that its note names. Unless the quantity names an element, that atom can be of another element from one member to the next, as the one that binds comes first. Outside metals each face has its own zero, its vacuum level, so a change of binding energy between faces includes that of their potentials, and spectra wouldn't show it as it stands. Members can differ in their site and coverage, and their own records have the known errors."], "members": [{"member": "SiCl4", "note": "2p3/2 of Si in Cl3Si, bonded to 3 Cl, and to 2 O of the surface; counted from free SiCl4's Si bonded to 4 Cl; its sort is unchecked against measurements", "r²SCAN": -1.67, "HSE06": -1.63, "PBEsol": -1.73}, {"member": "GeCl4", "note": "3d5/2 of Ge in Cl3Ge, bonded to 3 Cl, and to 3 O of the surface; counted from free GeCl4's Ge bonded to 4 Cl; its sort is unchecked against measurements", "r²SCAN": -2.61, "HSE06": -2.53, "PBEsol": -2.62}, {"member": "ZrCl4", "note": "3d5/2 of Zr in Cl3Zr, bonded to 3 Cl, and to 3 O of the surface; counted from free ZrCl4's Zr bonded to 4 Cl; its sort is unchecked against measurements", "r²SCAN": -2.16, "HSE06": -2.12, "PBEsol": -2.17}, {"member": "HfCl4", "note": "4f7/2 of Hf in Cl3Hf, bonded to 3 Cl, and to 3 O of the surface; counted from free HfCl4's Hf bonded to 4 Cl; its sort is unchecked against measurements", "r²SCAN": -2.35, "HSE06": -2.35, "PBEsol": -2.37}], "agreement": {"margin": 0.1, "all methods": {"on_each_member's_sign": {"agree": 4, "disagree": 0}, "on_each_pair's_order": {"agree": 6, "disagree": 0}}, "HSE06 against r²SCAN": {"on_each_member's_sign": {"agree": 4, "disagree": 0}, "on_each_pair's_order": {"agree": 6, "disagree": 0}, "mean_difference": 0.04, "mean_absolute_difference_as_percent_of_the_mean_size": 1.8, "mean_absolute_difference_in_changes_between_members_as_percent_of_their_mean_size": 8.0}, "PBEsol against r²SCAN": {"on_each_member's_sign": {"agree": 4, "disagree": 0}, "on_each_pair's_order": {"agree": 6, "disagree": 0}, "mean_difference": -0.025, "mean_absolute_difference_as_percent_of_the_mean_size": 1.1, "mean_absolute_difference_in_changes_between_members_as_percent_of_their_mean_size": 5.3}}}, {"quantity": "Cl 2p3/2 binding energy from the clean face's vacuum level, in eV", "methods_and_checks": ["Plane-wave PAW DFT in VASP 6.6.1, as the difference of total energies with and without a core hole, corrected on a surface for the hole's periodic images. Each functional takes the same structure, which r²SCAN+rVV10 in our DFT code relaxed, mostly from a learned potential's proposal. Each element's binding energies are tied to one measured line, so the functionals' agreement on their size shows little, and it's their changes between members that test them. The runs have a frozen core, and on our test molecules r²SCAN's 2p shifts of Al, Si, P and S were on average 6 to 7% larger than all-electron PySCF's, by up to 0.6 eV, and some metals' were off by as large a share or more. A small shift whose initial- and final-state parts nearly cancel can be off by a larger one. A member with unlike atoms of an element gives the sort that its note names. Unless the quantity names an element, that atom can be of another element from one member to the next, as the one that binds comes first. Outside metals each face has its own zero, its vacuum level, so a change of binding energy between faces includes that of their potentials, and spectra wouldn't show it as it stands. Members can differ in their site and coverage, and their own records have the known errors."], "members": [{"member": "SiCl4", "note": "2p3/2 of Cl, bonded to Hf of the surface; its sort is unchecked against measurements", "r²SCAN": 202.73, "HSE06": 202.72, "PBEsol": 202.81}, {"member": "GeCl4", "note": "2p3/2 of Cl, bonded to Hf of the surface; its sort is unchecked against measurements", "r²SCAN": 202.89, "HSE06": 202.86, "PBEsol": 202.98}, {"member": "ZrCl4", "note": "2p3/2 of Cl, bonded to Hf of the surface; its sort is unchecked against measurements", "r²SCAN": 202.59, "HSE06": 202.57, "PBEsol": 202.68}, {"member": "HfCl4", "note": "2p3/2 of Cl, bonded to Hf of the surface; its sort is unchecked against measurements", "r²SCAN": 202.56, "HSE06": 202.53, "PBEsol": 202.65}], "agreement": {"margin": 0.1, "all methods": {"on_each_member's_sign": {"agree": 4, "disagree": 0}, "on_each_pair's_order": {"agree": 5, "disagree": 0, "too_close_to_tell": 1}}, "HSE06 against r²SCAN": {"on_each_member's_sign": {"agree": 4, "disagree": 0}, "on_each_pair's_order": {"agree": 5, "disagree": 0, "too_close_to_tell": 1}, "mean_difference": -0.0225, "mean_absolute_difference_as_percent_of_the_mean_size": 0.0, "mean_absolute_difference_in_changes_between_members_as_percent_of_their_mean_size": 6.2}, "PBEsol against r²SCAN": {"on_each_member's_sign": {"agree": 4, "disagree": 0}, "on_each_pair's_order": {"agree": 5, "disagree": 0, "too_close_to_tell": 1}, "mean_difference": 0.0875, "mean_absolute_difference_as_percent_of_the_mean_size": 0.0, "mean_absolute_difference_in_changes_between_members_as_percent_of_their_mean_size": 2.7}}}, {"quantity": "shift from the substrate's own line, of a surface atom that the species has changed, in eV", "methods_and_checks": ["Plane-wave PAW DFT in VASP 6.6.1, as the difference of total energies with and without a core hole, corrected on a surface for the hole's periodic images. Each functional takes the same structure, which r²SCAN+rVV10 in our DFT code relaxed, mostly from a learned potential's proposal. Each element's binding energies are tied to one measured line, so the functionals' agreement on their size shows little, and it's their changes between members that test them. The runs have a frozen core, and on our test molecules r²SCAN's 2p shifts of Al, Si, P and S were on average 6 to 7% larger than all-electron PySCF's, by up to 0.6 eV, and some metals' were off by as large a share or more. A small shift whose initial- and final-state parts nearly cancel can be off by a larger one. A member with unlike atoms of an element gives the sort that its note names. Unless the quantity names an element, that atom can be of another element from one member to the next, as the one that binds comes first. Outside metals each face has its own zero, its vacuum level, so a change of binding energy between faces includes that of their potentials, and spectra wouldn't show it as it stands. Members can differ in their site and coverage, and their own records have the known errors."], "members": [{"member": "SiCl4", "note": "4f7/2 of surface Hf bonded to 6 O, and to Cl of the species; its sort is unchecked against measurements", "r²SCAN": 0.33, "HSE06": 0.35, "PBEsol": 0.3}, {"member": "GeCl4", "note": "4f7/2 of surface Hf bonded to 6 O, and to Cl of the species; its sort is unchecked against measurements", "r²SCAN": 0.09, "HSE06": 0.09, "PBEsol": 0.07}, {"member": "ZrCl4", "note": "4f7/2 of surface Hf bonded to 6 O, and to Cl of the species; its sort is unchecked against measurements", "r²SCAN": 0.09, "HSE06": 0.1, "PBEsol": 0.08}, {"member": "HfCl4", "note": "4f7/2 of surface Hf bonded to 6 O, and to Cl of the species; its sort is unchecked against measurements", "r²SCAN": 0.1, "HSE06": 0.11, "PBEsol": 0.08}], "agreement": {"margin": 0.1, "all methods": {"on_each_member's_sign": {"agree": 1, "disagree": 0, "too_close_to_tell": 3}, "on_each_pair's_order": {"agree": 3, "disagree": 0, "too_close_to_tell": 3}}, "HSE06 against r²SCAN": {"on_each_member's_sign": {"agree": 1, "disagree": 0, "too_close_to_tell": 3}, "on_each_pair's_order": {"agree": 3, "disagree": 0, "too_close_to_tell": 3}, "mean_difference": 0.01, "mean_absolute_difference_as_percent_of_the_mean_size": 6.6, "mean_absolute_difference_in_changes_between_members_as_percent_of_their_mean_size": 8.2}, "PBEsol against r²SCAN": {"on_each_member's_sign": {"agree": 1, "disagree": 0, "too_close_to_tell": 3}, "on_each_pair's_order": {"agree": 3, "disagree": 0, "too_close_to_tell": 3}, "mean_difference": -0.02, "mean_absolute_difference_as_percent_of_the_mean_size": 13.1, "mean_absolute_difference_in_changes_between_members_as_percent_of_their_mean_size": 8.2}}}]}